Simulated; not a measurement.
{"formula": "C22H20CdN6O10", "space_group": "P-1", "property": "electric field gradients and quadrupole couplings", "method": {"name": "r²SCAN+rVV10", "program": "dft", "known_error": "In our tests on 74 crystals, 83 quadrupole couplings of various elements lay typically 10% from the measured ones, and within 25% four times in five, though small ones can be far off."}, "notes": ["The gradients are for atoms at rest. Vzz is the tensor's principal value of largest size. A coupling is the size of eQVzz/h, for the isotope's tabulated quadrupole moment Q (Stone, IAEA, INDC(NDS)-0833, 2021). A site's number counts its element's sites in the structure's order.", "Our tests had no ²H, and no ¹⁴N in a molecule. Where water or a CH₃, NH₃ or NH₄ group turns, a measured coupling is an average, and can be far smaller.", "The remaining notes are on the crystal's structure and ground state.", "In a crystal of molecules, the gap in r²SCAN+rVV10 was typically 35 to 45% narrower than by G₀W₀ in our tests."], "caution": "Some of these results are doubtful; see the notes after them.", "values": {"sites": {"Cd": {"Vzz_1e21_V_per_m2": -13.3, "asymmetry": 0.64}, "C1": {"Vzz_1e21_V_per_m2": 3.07, "asymmetry": 0.68}, "C2": {"Vzz_1e21_V_per_m2": 3.42, "asymmetry": 0.25}, "C3": {"Vzz_1e21_V_per_m2": 3.09, "asymmetry": 0.67}, "C4": {"Vzz_1e21_V_per_m2": 2.98, "asymmetry": 0.08}, "C5": {"Vzz_1e21_V_per_m2": 2.67, "asymmetry": 0.23}, "C6": {"Vzz_1e21_V_per_m2": -1.46, "asymmetry": 0.16}, "C7": {"Vzz_1e21_V_per_m2": 3.54, "asymmetry": 0.2}, "C8": {"Vzz_1e21_V_per_m2": -1.71, "asymmetry": 0.41}, "C9": {"Vzz_1e21_V_per_m2": 3.08, "asymmetry": 0.76}, "C10": {"Vzz_1e21_V_per_m2": -2.52, "asymmetry": 0.46}, "C11": {"Vzz_1e21_V_per_m2": 2.92, "asymmetry": 0.47}, "O1": {"Vzz_1e21_V_per_m2": -10.3, "asymmetry": 0.97, "isotope": "17O", "quadrupole_coupling_size_MHz": 6.37, "highest_NQR_line_MHz": 1.69}, "O2": {"Vzz_1e21_V_per_m2": -10.9, "asymmetry": 0.85, "isotope": "17O", "quadrupole_coupling_size_MHz": 6.72, "highest_NQR_line_MHz": 1.82}, "O3": {"Vzz_1e21_V_per_m2": 12.2, "asymmetry": 0.14, "isotope": "17O", "quadrupole_coupling_size_MHz": 7.53, "highest_NQR_line_MHz": 2.25}, "O4": {"Vzz_1e21_V_per_m2": -12.2, "asymmetry": 0.84, "isotope": "17O", "quadrupole_coupling_size_MHz": 7.53, "highest_NQR_line_MHz": 2.04}, "O5": {"Vzz_1e21_V_per_m2": -14.7, "asymmetry": 0.11, "isotope": "17O", "quadrupole_coupling_size_MHz": 9.12, "highest_NQR_line_MHz": 2.73}, "N1": {"Vzz_1e21_V_per_m2": -8.09, "asymmetry": 0.2, "Vzz_axis": "at 59° to its shortest bond (to C)", "isotope": "14N", "quadrupole_coupling_size_MHz": 4.0, "highest_NQR_line_MHz": 3.2}, "N2": {"Vzz_1e21_V_per_m2": -5.35, "asymmetry": 0.39, "Vzz_axis": "at 51° to its shortest bond (to C)", "isotope": "14N", "quadrupole_coupling_size_MHz": 2.65, "highest_NQR_line_MHz": 2.24}, "N3": {"Vzz_1e21_V_per_m2": 3.24, "asymmetry": 0.21, "Vzz_axis": "at 85° to the line to its nearest atom, an H", "isotope": "14N", "quadrupole_coupling_size_MHz": 1.6, "highest_NQR_line_MHz": 1.29}, "H1": {"Vzz_1e21_V_per_m2": 2.79, "asymmetry": 0.05, "isotope": "2H", "quadrupole_coupling_size_MHz": 0.193, "highest_NQR_line_MHz": 0.147}, "H2": {"Vzz_1e21_V_per_m2": 1.83, "asymmetry": 0.27, "isotope": "2H", "quadrupole_coupling_size_MHz": 0.126, "highest_NQR_line_MHz": 0.103}, "H3": {"Vzz_1e21_V_per_m2": 2.83, "asymmetry": 0.08, "isotope": "2H", "quadrupole_coupling_size_MHz": 0.196, "highest_NQR_line_MHz": 0.151}, "H4": {"Vzz_1e21_V_per_m2": 2.89, "asymmetry": 0.06, "isotope": "2H", "quadrupole_coupling_size_MHz": 0.199, "highest_NQR_line_MHz": 0.153}, "H5": {"Vzz_1e21_V_per_m2": 2.88, "asymmetry": 0.06, "isotope": "2H", "quadrupole_coupling_size_MHz": 0.199, "highest_NQR_line_MHz": 0.152}, "H6": {"Vzz_1e21_V_per_m2": 3.2, "asymmetry": 0.12, "isotope": "2H", "quadrupole_coupling_size_MHz": 0.221, "highest_NQR_line_MHz": 0.173}, "H7": {"Vzz_1e21_V_per_m2": 1.48, "asymmetry": 0.23, "isotope": "2H", "quadrupole_coupling_size_MHz": 0.102, "highest_NQR_line_MHz": 0.083}, "H8": {"Vzz_1e21_V_per_m2": 2.8, "asymmetry": 0.1, "isotope": "2H", "quadrupole_coupling_size_MHz": 0.193, "highest_NQR_line_MHz": 0.15}, "H9": {"Vzz_1e21_V_per_m2": 2.75, "asymmetry": 0.09, "isotope": "2H", "quadrupole_coupling_size_MHz": 0.19, "highest_NQR_line_MHz": 0.146}, "H10": {"Vzz_1e21_V_per_m2": 3.46, "asymmetry": 0.11, "isotope": "2H", "quadrupole_coupling_size_MHz": 0.239, "highest_NQR_line_MHz": 0.186}}}, "structure": {"cell": {"a": 4.775, "b": 7.007, "c": 17.222, "alpha": 94.46, "beta": 90.73, "gamma": 104.43}, "sites": [["Cd", "1a", 0, 0, 0], ["C", "2i", 0.0174, 0.6616, 0.6048], ["C", "2i", 0.036, 0.6135, 0.9017], ["C", "2i", 0.0692, 0.968, 0.6692], ["C", "2i", 0.1202, 0.9829, 0.3823], ["C", "2i", 0.1734, 0.3013, 0.4497], ["C", "2i", 0.1686, 0.3035, 0.1419], ["C", "2i", 0.2488, 0.1201, 0.444], ["C", "2i", 0.3371, 0.3749, 0.2093], ["C", "2i", 0.3833, 0.5557, 0.2622], ["C", "2i", 0.4037, 0.0879, 0.1668], ["C", "2i", 0.4496, 0.0817, 0.5012], ["O", "2i", 0.0771, 0.4494, 0.8753], ["O", "2i", 0.1595, 0.7124, 0.9623], ["O", "2i", 0.2365, 0.6845, 0.2453], ["O", "2i", 0.3724, 0.2211, 0.9404], ["O", "2i", 0.4508, 0.4163, 0.6812], ["N", "2i", 0.1375, 0.7935, 0.6637], ["N", "2i", 0.214, 0.1237, 0.1168], ["N", "2i", 0.4819, 0.2354, 0.2232], ["H", "2i", 0.0773, 0.5218, 0.6032], ["H", "2i", 0.1048, 0.634, 0.1965], ["H", "2i", 0.1722, 0.0736, 0.7168], ["H", "2i", 0.166, 0.8394, 0.3732], ["H", "2i", 0.2656, 0.4126, 0.4965], ["H", "2i", 0.2889, 0.3257, 0.9224], ["H", "2i", 0.3684, 0.7603, 0.7289], ["H", "2i", 0.4884, 0.9587, 0.1618], ["H", "2i", 0.4845, 0.8043, 0.4509], ["H", "2i", 0.4622, 0.7195, 0.0239]], "relaxed_in": "r²SCAN+rVV10", "starting_structure": "a measured one from the Crystallography Open Database"}, "ground_state": {"method": "r²SCAN+rVV10", "program": "dft", "energy_above_hull_meV_per_atom": 179, "magnetic_order": "none"}, "notes_on_the_results": {"notes": ["By Löwdin's projections, N1's p orbital along the axis of Vzz holds 1.55 electrons, and the two across it 1.18 each on average; N2's p orbital along the axis of Vzz holds 1.56 electrons, and the two across it 1.22 each on average; N3's p orbital along the axis of Vzz holds 1.17 electrons, and the two across it 1.38 each on average. These counts move charge from anions to cations, so they compare only between sites with like neighbours, and to about 0.03 electron. In our tests such counts followed large changes of a gradient, but not always those of about 10%.", "Where the asymmetry is near 1, Vzz's sign and axis say little.", "The remaining notes are on the crystal's structure and ground state.", "Its volume ends 7% smaller than in the measured structure from which it began. The calculation leaves out thermal and zero-point expansion."]}, "run_times": {"this_property": ["r²SCAN+rVV10 single point with electric field gradients (59 atoms, 80 k-points): 31 s on 16 vCPUs (Intel Xeon).", "r²SCAN+rVV10 single point (59 atoms, 80 k-points): 31 s on 16 vCPUs (AMD EPYC).", "Together these used 17 vCPU-minutes."]}}